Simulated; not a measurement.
{"formula": "LiRh(CO3)2", "space_group": "R-3", "property": "refractive index and optical absorption", "method": {"name": "r²SCAN by independent particles, moved to HSE06's gap, without excitons, local fields, phonons or spin–orbit coupling", "program": "dft", "known_error": "In our tests on 54 crystals with direct gaps over 1.2 eV, it missed the refractive index measured below the gap by 3% on average, while Abbe numbers were about a quarter too high, and absorption near the edge was often only half the measured."}, "notes": ["If this gap lies between the filled and the empty d levels of Rh, excitations within that shell can absorb light far below it.", "The onsets share the error of HSE06's gap. In our tests on 13 compounds of Ru, Rh or Os without moments, to which it gave under 2.3 eV, HSE06's gap was always wider than the measured one, by 0.35 eV on average.", "Coordinates of k are in the reciprocal axes of the conventional cell.", "The remaining notes are on the crystal's structure and ground state.", "In our tests on compounds of Rh, Ir, Pd, Pt or Au with oxygen or a halogen, the gap in r²SCAN was typically 30 to 50% narrower than HSE06's, which may itself be too wide."], "values": {"refractive_index_at_long_wavelengths": 2.01, "electronic_permittivity": 4.04, "refractive_index_at_589_nm": 2.07, "refractive_index_at_589_nm_by_polarisation": {"across c": 2.19, "along c": 1.8}, "birefringence_at_long_wavelengths": 0.348, "birefringence_at_589_nm": 0.392, "abbe_number": 21, "onset_of_direct_absorption_at_1_per_μm_eV": 4.03, "onset_above_band_gap_eV": 0.11, "onset_of_direct_absorption_at_10_per_μm_eV": 4.3, "direct_absorption_at_589_nm_per_μm": 0, "efficiency_of_an_ideal_solar_cell_0.5_μm_thick_by_direct_absorption_percent": 0.0}, "structure": {"cell": {"a": 4.615, "c": 14.831}, "sites": [["Li", "3a", 0, 0, 0], ["Rh", "3b", 0, 0, 0.5], ["C", "6c", 0, 0, 0.2447], ["O", "18f", 0.0023, 0.2794, 0.2459]], "relaxed_in": "r²SCAN", "starting_structure": "a calculated one, made by putting other elements into a structure from the Materials Project or the Crystallography Open Database and relaxing it with the learned potential PET-OMat"}, "ground_state": {"method": "r²SCAN", "program": "dft", "energy_above_hull_meV_per_atom": 0, "magnetic_order": "none"}, "notes_on_the_results": {"notes": ["Every transition is moved up by 1.56 eV, which makes the least direct gap 4.02 eV, as in HSE06. The band gap in HSE06 is 3.93 eV, and without phonons nothing is absorbed between the two.", "The transition across r²SCAN's least direct gap, at a point near k = (0.43, −0.06, 0.06), is forbidden or nearly so: its Kane energy 2|p|²/m is under 0.01 eV. No transition at that point up to 3.0 eV higher has a mean Kane energy of 1 eV.", "The polarisations' onsets lie close together: their spread, from where one reaches 1 per μm to where all do, is 0.03 eV.", "Up to 11 eV, the mean ε₂, smoothed by 0.1 eV, has 5 peaks, of which the lowest in energy and the most prominent are 5.7 at 4.6 eV, 4.1 at 5.9 eV, 7.0 at 6.6 eV and 7.5 at 7.6 eV."]}, "run_times": {"this_property": ["HSE06 single point with band energies (10 atoms, 100 k-points, bands at 5 k-points): 6 s on 16 vCPUs (AMD EPYC).", "r²SCAN single point with independent-particle optics (10 atoms, 196 k-points, 61 bands, k·p interpolation between the k-points): 31 s on 4 vCPUs (Intel Xeon).", "r²SCAN single point with independent-particle optics (10 atoms, 196 k-points, 1 k-point for the optics, 19 empty bands): 10 s on 4 vCPUs (Intel Xeon).", "Together these used 4.3 vCPU-minutes."]}}